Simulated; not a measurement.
{"formula": "Cu4Ag3", "space_group": "I4/mmm", "property": "optical response and colour of a metal", "method": {"name": "r²SCAN", "program": "dft", "known_error": "In our tests on 21 metals, its reflectance near 633 nm missed the measured one by 4 percentage points in the median, but by 19 to 28 in copper, TiN and AuAl₂, and in an earlier test by 38 in VN."}, "notes": ["The spectrum is that of independent particles, without local fields or spin–orbit coupling. The free electrons' damping isn't calculated, but taken as 0.1 eV. The transitions between bands are smeared by 0.1 eV, and their lifetimes, which would smooth peaks and dips, are left out.", "A reflectance is a flat surface's at normal incidence, and the colour is that of its mirror reflection in daylight. They and ε are means over polarisations. The film is free-standing and has that mean ε, and the sunlight is AM1.5G. The sphere is far smaller than the wavelength, and a value for a range is a mean over photon energy.", "r²SCAN puts the filled d bands of Cu and Ag too high, so any transitions from them begin too low, in a true metal by some tenths of an eV.", "The lowest plasmon is taken as the first energy at which ε₁ rises through zero with an ε₂ under 2, or under 5 if that zero is sharp."], "values": {"unscreened_plasma_energy_of_free_electrons_eV": 8.65, "least_unscreened_plasma_energy_over_polarisations_eV": 8.14, "polarisation_of_plasmon_and_onset": "none, as they are those of the mean ε", "lowest_plasmon_eV": null, "interband_onset_eV": null, "reflectance_percent": {"450 nm": 64, "550 nm": 72, "633 nm": 83, "650 nm": 85}, "permittivity_at_633_nm": {"ε1": -13, "ε2": 5.1}, "interband_ε2": {"0.5 eV": 16, "0.75 eV": 9.3, "1 eV": 8.1, "1.25 eV": 4.9, "1.5 eV": 2.3, "2 eV": 4.4, "3 eV": 4.6, "5 eV": 4.7}, "plasmonic_quality_−ε1/ε2_at_633_nm": 2.6, "colour_CIELAB": {"L*": 88, "a*": 4, "b*": 7, "C*": 8}, "sunlight_absorbed_by_an_opaque_piece_percent": 16, "daylight_through_a_10_nm_film_percent": 45, "width_of_hyperbolic_range_eV": 0.0, "absorption_of_a_small_sphere_in_water_um2_per_um3": {"400 to 700 nm": 30, "700 to 1350 nm": 0.97}, "mean_interband_ε2_from_800_to_2500_nm": 7.8}, "structure": {"cell": {"a": 2.848, "c": 24.095}, "sites": [["Cu", "4e", 0, 0, 0.1618], ["Cu", "4e", 0, 0, 0.2795], ["Ag", "2a", 0, 0, 0], ["Ag", "4e", 0, 0, 0.4124]], "relaxed_in": "r²SCAN", "starting_structure": "a calculated one from the Open Quantum Materials Database"}, "ground_state": {"method": "r²SCAN", "program": "dft", "energy_above_hull_meV_per_atom": 57, "magnetic_order": "none"}, "notes_on_the_results": {"notes": ["The free electrons' plasma energy is 8.65 eV (8.9 across c and 8.1 along c). The mean ε₁ first rises through zero at 7.67 eV, but with an ε₂ of 2.1 that is too damped to count as a plasmon. With such a loss a zero counts only if its width is under a fifth of its energy, and this one's width is 3.34 eV. The mean ε has no plasmon up to 23 eV.", "Up to 8 eV, the mean ε₂ of the transitions between bands has local peaks of 6.0 at 2.4 eV and 5.4 at 4.4 eV. It is already over 1 at 0.3 eV, the lowest energy that is looked at, so no onset is given.", "At 633 nm, depending on the polarisation, it reflects 86% across c and 78% along c, a contrast of 8 points.", "Between 0.5 and 5 eV, a small sphere of it in water absorbs with its most prominent peak at 3.52 eV, where its cross-section for each volume is 85 μm² per μm³ and ε is −2.9 + 4.0i for the polarisation that absorbs most. The sphere's plasmon needs ε₁ near −3.5 and a small ε₂.", "The remaining notes are on the crystal's structure and ground state.", "The crystal's relaxation began in space group Immm with 7 atoms in the primitive cell, and ended within 0.03 Å of the higher symmetry of space group I4/mmm."]}, "run_times": {"this_property": ["r²SCAN single point with independent-particle optics (7 atoms, 675 k-points, 100 bands, k·p interpolation between the k-points): 1.9 min on 4 vCPUs (Intel Xeon)."]}}